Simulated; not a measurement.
{"formula": "TiMo", "space_group": "Amm2", "property": "Bader charges", "method": {"name": "r²SCAN, with Bader's analysis of the density", "program": "our DFT code", "known_error": "In our tests on over 100 crystals, our DFT code's and VASP's mean charges of an element differed by 0.01 e in the median, and by about 0.3 e at most, in perchlorates, where our DFT code's match a calculation with all the electrons."}, "notes": ["Sites are numbered by element in the order of the structure's list, and are given only where an element's atoms differ by 0.05 e or more.", "A Bader charge is not an oxidation state: in a salt it's usually smaller, and in an alloy it also counts how the atoms share the space.", "Our own script averages the atoms' charges, and gives any maximum of the density on a bond between two like atoms of a non-metal or metalloid to those atoms.", "Electrons between the atoms, as in an electride, count as an atom's unless the density has a maximum there."], "structure": {"cell": {"a": 4.433, "b": 6.411, "c": 8.964}, "sites": [["Ti", "2a", 0, 0, 0], ["Ti", "2b", 0.5, 0, 0.2295], ["Ti", "4d", 0, 0.2292, 0.7378], ["Mo", "2a", 0, 0, 0.4809], ["Mo", "2b", 0.5, 0, 0.7421], ["Mo", "4e", 0.5, 0.2459, 0.4876]], "relaxed_in": "r²SCAN", "starting_structure": "a calculated one from the Open Quantum Materials Database"}, "values": {"mean_charges_e": {"Ti": 0.91, "Mo": -0.91}, "charges_of_unlike_sites_e": {"Ti1": 0.86, "Ti2": 0.94, "Ti3": 0.92, "Mo1": -0.85, "Mo2": -0.94, "Mo3": -0.92}, "mean_basin_volumes_Å3": {"Ti": 11.6, "Mo": 20.2}}, "ground_state": {"method": "r²SCAN", "program": "our DFT code", "energy_above_hull_meV_per_atom": 43, "magnetic_order": "none"}, "notes_on_the_results": {"notes": ["The remaining notes are on the crystal's structure and ground state.", "Another structure of this formula, one from Alexandria in space group Imma, lies 37 meV per atom below the crystal."]}, "run_times": {"this_property": ["Our DFT code, r²SCAN single point with Bader charges (8 atoms, 672 k-points): 81 s on 4 vCPUs (Intel Xeon)."]}}